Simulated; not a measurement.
{"formula": "Nb5W", "space_group": "Cmmm", "property": "relaxed structure and formation energy", "method": {"name": "r²SCAN", "program": "dft", "known_error": "On alloys and other crystals with few anions or none in our tests, it missed measured formation enthalpies by 0.05 eV per atom and volumes by 1.5% on average. Its competing phases and elements may have used any of our builds. Put on one zero, their energies agreed within 0.13 meV per atom in nine of ten, but about one magnetic run in fifty ended in another state."}, "notes": ["A learned potential took the relaxation's first steps, and DFT finished it. No distortion of lower symmetry was looked for, except any that an order of spins or orbitals brings, so the crystal may be unstable against one.", "The values with spin–orbit coupling rest on a further run, with no atom moved. All the others leave it out.", "The hull is built from a list of measured and predicted phases of these elements, in the same method. Most of those were relaxed by a learned potential and then loosely by DFT, which in a few left the potential's cell as it was.", "In our tests the cohesive energies of 22 transition metals missed by 0.4 eV per atom on average, and a compound carries its elements' errors in proportion.", "The states at the Fermi level are averaged over about 0.1 eV.", "A label such as Nb1 counts that element's sites, in the structure's order.", "The formation energy is relative to bcc Nb and bcc W.", "Our list of phases has no other structure of this formula, so none was compared."], "structure": {"cell": {"a": 4.621, "b": 13.951, "c": 3.269}, "sites": [["Nb", "2a", 0, 0, 0], ["Nb", "4i", 0, 0.3374, 0], ["Nb", "4j", 0, 0.1664, 0.5], ["W", "2c", 0.5, 0, 0.5]], "relaxed_in": "r²SCAN", "before_relaxation": {"source": "a calculated one from the Alexandria database", "space_group": "Cmmm", "cell": {"a": 4.652, "b": 14.01, "c": 3.281}, "sites": [["Nb", "2a", 0, 0, 0], ["Nb", "4i", 0, 0.3369, 0], ["Nb", "4j", 0, 0.1666, 0.5], ["W", "2c", 0.5, 0, 0.5]]}}, "values": {"formation_energy_eV_per_atom": -0.006, "energy_above_hull_meV_per_atom": 13, "cohesive_energy_eV_per_atom": 6.69, "band_gap_eV": 0.0, "states_at_fermi_level_per_eV_per_atom": 1.16, "unenhanced_sommerfeld_coefficient_mJ_per_K2_per_mol_of_atoms": 2.74, "density_g_per_cm3": 10.22, "volume_Å3_per_atom": 17.56, "magnetic_order": "none", "formation_energy_with_spin_orbit_eV_per_atom": -0.001, "band_gap_with_spin_orbit_eV": 0.0, "states_at_fermi_level_with_spin_orbit_per_eV_per_atom": 1.17, "dimensions_of_bonding": 3, "is_polar": false, "nearest_neighbours_Å": {"Nb–W": 2.8, "Nb–Nb": 2.83}, "neighbours": {"Nb1": "4 W at 2.83 Å and 10 Nb (4 at 2.84, 4 at 3.24 and 2 at 3.27 Å)", "Nb2": "2 W at 2.80 Å and 12 Nb (6 at 2.83 to 2.89 and 6 at 3.24 to 3.36 Å)", "Nb3": "12 Nb (8 at 2.83 to 2.89 and 4 at 3.27 to 3.28 Å) and 2 W at 3.28 Å", "W": "12 Nb (4 at 2.80, 4 at 2.83 and 4 at 3.28 Å) and 2 W at 3.27 Å"}, "lowest_mixture_of_other_formulas": [{"formula": "Nb", "share_of_atoms": 0.667}, {"formula": "NbW", "space_group": "Fd-3m", "share_of_atoms": 0.333, "formation_energy_eV_per_atom": -0.058, "structure_is_from": "OQMD"}], "energy_above_that_mixture_meV_per_atom": 13}, "notes_on_the_results": {"notes": ["The relaxed crystal is itself among the listed phases, one from Alexandria.", "No lower state came from starting with parallel or opposed spins."]}, "run_times": {"relaxation_and_ground_state": ["The learned potential PET-MAD, first guess at the structure, which DFT may not use (6 atoms): 12 s on 4 vCPUs (AMD EPYC).", "r²SCAN single point, 12 runs (6 atoms): from 6 s to 17 s (both of those: 320 k-points, spin-polarised, light settings) on 4 vCPUs, summing to 1.9 min.", "r²SCAN single point, 3 runs (6 atoms): from 5 s (864 k-points) to 6 s (320 k-points, spin-polarised, light settings) on 16 vCPUs (Intel Xeon), summing to 16 s.", "r²SCAN single point, 2 runs (6 atoms, 320 k-points, spin-polarised, light settings): 3 s each on one H100 GPU.", "r²SCAN relaxation (6 atoms, 336 k-points, 6 steps): 11 s on 4 vCPUs (AMD EPYC 9R14).", "r²SCAN single point with band energies (6 atoms, 384 k-points, bands at 318 k-points): 19 s on 4 vCPUs (Intel Xeon 6975P-C).", "r²SCAN single point with density of states (6 atoms, 243 k-points, 1,944-point k-mesh for the density of states): 13 s on 4 vCPUs (Intel Xeon Platinum 8488C).", "r²SCAN+SOC single point with density of states (6 atoms, 243 k-points, 1,944-point k-mesh for the density of states): 48 s on 16 vCPUs (Intel Xeon).", "Together these used 28 vCPU-minutes and 5 s of an H100."]}}